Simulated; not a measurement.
{"material": "amorphous SiO₂/largely crystalline HfO₂ with an oxide layer of 50% Mg and 50% W, at 3.6×10¹⁴ cations/cm²", "family": "thinner and thicker dipole layers between amorphous silica and largely crystalline hafnia", "design": {"dopant": "Mg", "codopant": "W", "share": 50, "cations": 4}, "added_cations_1e14_per_cm2": {"Mg": 1.81, "W": 1.81}, "method": "Learned potentials made this structure. NEP89 quenched the two films, and PET-MAD relaxed them, and then, with every mass set to 25 u, melted the middle of the stack at 5000 K, held it at 3200 K for 4.5 ps, cooled it to 1400 K in 9 ps and then to 100 K, and relaxed it. r²SCAN at 500 eV (PAW, Γ point, dipole correction) then relaxed it for up to 12 steps, towards 0.12 eV/Å. Atoms tagged 0 stayed where the potentials put them, and those tagged 2 moved as one body. The undoped stacks' and crystalline oxides' values were calculated beforehand in the DFT code, with the same PAW files. A threshold shift is the vacuum step of a blank, which is the same stack with a layer of HfO₂, less this stack's. The blank's layer has as many cations as this one. What HSE06 adds to the blank is taken from a blank with eight. No cell was tested for whether bonds still join the silica to the hafnia.", "check_against_measurements": "At this dose the method failed its check. With La, Al and Y, mean shifts from the blank were 0.165 V off, where predicting no shift gives 0.166, though the three came out in the measured order. From the stack with no layer, which wasn't the check's zero, they were 0.05 V off. The measured values were interpolated or scaled from other doses, and the other elements and quantities are unchecked at this one. Measured with Mg alone, in other stacks: −0.2 V (Ritzenthaler et al., ICICDT 2015) and −0.5 V (Sato et al., VLSI Symposium 2008), both at unknown doses. No measured shift was compared for W.", "limits": "There is no silicon channel, gate metal or fixed charge, and the layer was put at the interface by hand. The potentials have no explicit long-range electrostatics. PET-MAD's energies favour large dipoles more than r²SCAN's do, so it probably exaggerates differences between layers. The slab's free faces can set its gap. The melt's height is fixed by an assumed volume for each oxide, which the added thickness mostly repeats.", "note": "This is one small glass. Its step scatters from glass to glass by 0.6 to 1.2 V, depending on the layer, so only the mean of many is a prediction. A state's shares are as the DFT code divides it among the atoms, and another division would give other shares.", "zero_of_the_shifts": "The blank only adds HfO₂ to HfO₂, which should shift nothing, yet its vacuum step lies 0.21 ± 0.05 V from that of the stack with no layer, for an unknown cause. So the zero of these shifts is unsure by about that much, and those from the blank were mostly more negative than the measured ones.", "threshold_shift_of_all_cells_V": {"mean": -0.209, "standard_error": 0.069, "cells": 128, "mean_from_the_stack_with_no_layer": 0.004}, "r2SCAN": {"vacuum_step_hafnia_less_silica_eV": -1.809, "slab_gap_eV": 3.321, "highest_filled_state_shares": {"O": 0.94, "Si": 0.01, "Hf": 0.05, "W": 0.0, "Mg": 0.0}, "lowest_empty_state_shares": {"O": 0.39, "Si": 0.01, "Hf": 0.06, "W": 0.53, "Mg": 0.01}, "threshold_shift_V": 1.132, "largest_force_left_eV_per_angstrom": 0.735, "dopants": {"Mg": {"effective_coordination_number": 4.59, "oxygen_bond_angstrom": 2.065, "share_of_its_oxygens_on_Si": 0.4, "share_of_its_oxygens_on_Hf": 0.8}, "W": {"effective_coordination_number": 4.68, "oxygen_bond_angstrom": 1.839, "share_of_its_oxygens_on_Si": 0.1, "share_of_its_oxygens_on_Hf": 0.8}}, "Si_O_Si_bridges": 44, "oxygens_on_one_Si": 8, "O_O_bonds": 0}, "structure_from_the_learned_potentials": {"cell_angstrom": [10.5, 10.5, 28.0], "elements": "O Si O Si O O O O O O Si O Si O O O O Si O Si O O O Si O O Si O O O O Si Si Si O O Si O Si O O O O O O O Si Si Si O Si O Si Si O Si O O O O Si O Si Si O O O O O O Si O O Hf O O O O O O O Hf O O Hf O O Hf Hf Hf Hf O O O O O Hf O O O O O Hf O Hf Hf Hf O Hf O Hf Hf O O O Hf O Hf Hf O O O O Hf O O O O O O Hf O O Hf O O Hf O O Hf Hf O O O O W Mg O O W Mg O O O O O", "tags": "100011000101101101011011100110011111000111001110001001111000010000000100112112122211122211122211212112212121122112112112212212222112221121122211111111111111", "positions_angstrom": [[0.968, 3.289, 10.295], [8.499, 0.38, 6.512], [6.005, 5.307, 8.105], [9.253, 5.872, 7.047], [8.942, 2.591, 11.148], [7.103, 3.676, 9.749], [2.183, 1.842, 8.293], [8.112, 10.235, 7.956], [0.698, 2.908, 6.373], [6.247, 9.234, 9.78], [9.8, 2.844, 7.22], [9.47, 4.85, 10.019], [1.01, 1.898, 9.434], [5.594, 0.103, 7.486], [3.136, 4.663, 12.447], [6.562, 10.266, 12.336], [1.512, 9.627, 7.962], [5.941, 9.119, 11.402], [10.091, 1.973, 8.556], [8.914, 6.338, 9.819], [4.513, 4.084, 10.049], [7.318, 10.379, 5.5], [6.971, 1.128, 9.706], [4.276, 5.031, 11.387], [2.506, 2.857, 15.133], [7.854, 5.862, 6.215], [1.434, 7.113, 6.198], [0.364, 9.914, 12.738], [2.556, 8.456, 9.924], [1.994, 0.681, 5.933], [9.397, 4.352, 7.586], [0.101, 8.868, 13.953], [1.119, 0.807, 12.251], [10.091, 3.754, 11.03], [10.368, 7.287, 13.495], [6.494, 7.788, 12.12], [5.011, 2.874, 6.298], [5.503, 6.865, 5.997], [4.252, 7.87, 6.005], [7.363, 6.356, 10.25], [2.268, 7.518, 12.378], [1.175, 0.757, 10.6], [9.069, 6.907, 8.311], [4.816, 9.271, 5.289], [9.758, 7.138, 10.979], [4.042, 6.519, 10.74], [6.898, 6.275, 11.804], [2.5, 8.381, 8.354], [2.096, 2.129, 6.689], [8.59, 2.023, 6.49], [3.309, 7.874, 11.207], [5.71, 4.23, 5.716], [5.738, 3.947, 8.981], [9.721, 6.308, 12.386], [8.19, 5.912, 12.738], [7.393, 2.379, 10.647], [10.498, 4.822, 12.308], [1.685, 7.072, 7.818], [0.053, 6.23, 6.08], [9.991, 10.393, 6.206], [1.025, 9.971, 6.432], [5.75, 5.199, 12.108], [6.66, 10.376, 8.668], [6.28, 5.552, 6.504], [3.852, 8.416, 7.472], [5.303, 1.534, 5.416], [3.381, 3.003, 6.263], [5.571, 2.79, 7.842], [1.128, 8.597, 5.603], [0.579, 2.239, 12.745], [5.718, 0.02, 5.863], [2.946, 6.941, 5.512], [6.364, 2.805, 17.757], [6.405, 1.307, 13.473], [6.51, 9.308, 20.891], [6.43, 9.422, 17.694], [1.419, 5.162, 14.875], [6.508, 4.061, 20.892], [1.316, 7.489, 18.374], [8.261, 3.735, 22.703], [8.26, 8.987, 22.704], [4.758, 5.176, 21.186], [3.093, 0.352, 16.581], [10.017, 10.182, 17.16], [10.215, 1.215, 18.43], [10.009, 9.31, 20.887], [1.267, 1.293, 22.651], [8.259, 10.424, 21.178], [2.332, 6.771, 14.167], [2.938, 0.983, 18.508], [9.427, 1.036, 15.377], [10.012, 1.335, 20.696], [4.761, 1.293, 22.65], [3.006, 4.063, 20.893], [0.132, 4.935, 17.988], [2.805, 5.102, 17.425], [4.76, 10.423, 21.178], [4.797, 0.497, 19.034], [1.257, 3.733, 22.711], [0.999, 0.697, 15.071], [4.457, 8.154, 19.178], [6.509, 6.586, 20.701], [3.009, 7.839, 22.282], [9.955, 2.384, 16.798], [3.008, 2.586, 22.278], [6.433, 4.731, 18.06], [10.01, 2.589, 22.279], [6.515, 6.755, 17.487], [9.808, 6.658, 18.473], [1.255, 8.986, 22.705], [1.259, 5.174, 21.185], [8.198, 8.929, 16.686], [8.179, 1.783, 14.091], [3.012, 1.34, 20.69], [8.371, 0.612, 19.084], [1.357, 4.065, 16.773], [4.755, 3.733, 22.706], [6.376, 7.956, 19.04], [3.203, 6.756, 18.517], [10.012, 4.058, 20.892], [8.252, 1.296, 22.648], [1.314, 10.495, 19.041], [1.265, 6.546, 22.654], [1.258, 10.426, 21.177], [8.425, 8.218, 18.749], [3.014, 6.589, 20.698], [3.008, 9.314, 20.896], [10.009, 6.585, 20.701], [8.261, 6.545, 22.656], [6.764, 7.958, 15.31], [6.631, 0.917, 18.189], [6.507, 1.336, 20.692], [4.76, 8.983, 22.704], [6.51, 7.837, 22.283], [9.675, 7.48, 16.672], [7.715, 0.489, 16.381], [10.01, 7.842, 22.28], [1.704, 2.466, 18.115], [1.419, 8.479, 14.949], [6.507, 2.588, 22.276], [8.261, 5.175, 21.183], [4.759, 6.543, 22.66], [4.045, 7.412, 16.696], [4.835, 5.302, 19.088], [6.403, 2.445, 11.928], [2.802, 1.126, 14.89], [1.598, 3.829, 13.296], [5.858, 5.048, 15.962], [4.337, 6.734, 14.253], [5.453, 6.793, 15.721], [0.814, 8.713, 16.864], [2.6, 0.684, 13.042], [4.337, 9.05, 11.629], [4.662, 1.19, 14.545], [8.143, 5.299, 19.025], [9.328, 9.442, 14.786]]}, "structure_after_r2SCAN": {"cell_angstrom": [10.5, 10.5, 28.0], "elements": "O Si O Si O O O O O O Si O Si O O O O Si O Si O O O Si O O Si O O O O Si Si Si O O Si O Si O O O O O O O Si Si Si O Si O Si Si O Si O O O O Si O Si Si O O O O O O Si O O Hf O O O O O O O Hf O O Hf O O Hf Hf Hf Hf O O O O O Hf O O O O O Hf O Hf Hf Hf O Hf O Hf Hf O O O Hf O Hf Hf O O O O Hf O O O O O O Hf O O Hf O O Hf O O Hf Hf O O O O W Mg O O W Mg O O O O O", "tags": "100011000101101101011011100110011111000111001110001001111000010000000100112112122211122211122211212112212121122112112112212212222112221121122211111111111111", "positions_angstrom": [[1.008, 3.277, 10.346], [8.499, 0.38, 6.512], [6.005, 5.307, 8.105], [9.253, 5.872, 7.047], [9.024, 2.581, 11.036], [7.119, 3.686, 9.736], [2.183, 1.842, 8.293], [8.112, 10.235, 7.956], [0.698, 2.908, 6.373], [6.305, 9.197, 9.738], [9.8, 2.844, 7.22], [9.512, 4.88, 9.914], [1.023, 1.903, 9.436], [5.594, 0.103, 7.486], [3.27, 4.773, 12.523], [6.87, 10.209, 12.199], [1.512, 9.627, 7.962], [6.057, 9.099, 11.365], [10.091, 1.973, 8.556], [8.945, 6.372, 9.81], [4.529, 4.055, 10.075], [7.318, 10.379, 5.5], [6.955, 1.141, 9.679], [4.377, 5.052, 11.372], [2.947, 2.94, 14.863], [7.854, 5.862, 6.215], [1.434, 7.113, 6.198], [1.024, 9.691, 12.582], [2.606, 8.407, 9.934], [1.994, 0.681, 5.933], [9.397, 4.352, 7.586], [0.607, 8.706, 13.806], [1.49, 0.711, 12.232], [10.084, 3.804, 10.917], [10.436, 7.273, 13.433], [6.557, 7.757, 12.104], [5.011, 2.874, 6.298], [5.503, 6.865, 5.997], [4.252, 7.87, 6.005], [7.407, 6.346, 10.244], [2.539, 7.377, 12.451], [1.286, 0.808, 10.61], [9.069, 6.907, 8.311], [4.816, 9.271, 5.289], [9.817, 7.112, 10.967], [4.191, 6.519, 10.675], [6.968, 6.251, 11.8], [2.5, 8.381, 8.354], [2.096, 2.129, 6.689], [8.59, 2.023, 6.49], [3.432, 7.853, 11.198], [5.71, 4.23, 5.716], [5.738, 3.947, 8.981], [9.797, 6.279, 12.378], [8.261, 5.88, 12.726], [7.439, 2.377, 10.598], [10.521, 4.749, 12.242], [1.685, 7.072, 7.818], [0.053, 6.23, 6.08], [9.991, 10.393, 6.206], [1.025, 9.971, 6.432], [5.849, 5.141, 12.07], [6.66, 10.376, 8.668], [6.28, 5.552, 6.504], [3.852, 8.416, 7.472], [5.303, 1.534, 5.416], [3.381, 3.003, 6.263], [5.571, 2.79, 7.842], [1.128, 8.597, 5.603], [0.721, 1.889, 13.102], [5.718, 0.02, 5.863], [2.946, 6.941, 5.512], [6.977, 3.192, 17.453], [6.937, 1.218, 13.403], [7.098, 9.72, 20.593], [7.01, 9.796, 17.374], [1.455, 5.05, 14.63], [7.096, 4.474, 20.594], [1.948, 7.962, 18.077], [8.849, 4.148, 22.405], [8.848, 9.399, 22.406], [5.346, 5.588, 20.888], [3.828, 0.728, 16.437], [10.558, 10.492, 16.914], [10.786, 1.533, 18.115], [10.597, 9.722, 20.59], [1.855, 1.705, 22.353], [8.847, 10.837, 20.88], [2.871, 6.452, 14.167], [3.586, 1.397, 18.268], [10.159, 1.244, 14.979], [10.6, 1.747, 20.399], [5.349, 1.705, 22.352], [3.595, 4.475, 20.595], [1.104, 5.369, 18.111], [3.303, 5.878, 16.369], [5.349, 10.836, 20.881], [5.445, 0.85, 18.777], [1.846, 4.146, 22.413], [1.812, 0.36, 15.075], [5.013, 8.479, 18.905], [7.098, 6.998, 20.403], [3.597, 8.252, 21.984], [10.711, 2.66, 16.419], [3.597, 2.999, 21.98], [7.032, 5.112, 17.835], [10.598, 3.001, 21.981], [7.155, 7.131, 17.276], [10.448, 7.06, 18.242], [1.843, 9.399, 22.407], [1.847, 5.586, 20.887], [8.79, 9.234, 16.432], [8.73, 1.821, 13.794], [3.6, 1.752, 20.392], [8.948, 1.006, 18.772], [1.892, 4.424, 16.547], [5.343, 4.146, 22.408], [6.937, 8.411, 18.76], [3.792, 7.138, 18.104], [10.601, 4.471, 20.594], [8.84, 1.709, 22.35], [1.903, 10.959, 18.752], [1.854, 6.958, 22.356], [1.846, 10.838, 20.879], [9.026, 8.598, 18.52], [3.602, 7.002, 20.4], [3.596, 9.726, 20.598], [10.597, 6.997, 20.403], [8.849, 6.957, 22.358], [7.332, 8.3, 15.005], [7.237, 1.293, 17.823], [7.096, 1.748, 20.394], [5.349, 9.395, 22.406], [7.098, 8.249, 21.985], [10.231, 7.762, 16.435], [8.355, 0.805, 16.066], [10.598, 8.254, 21.982], [2.505, 2.947, 17.809], [1.857, 8.184, 14.774], [7.096, 3.0, 21.978], [8.849, 5.587, 20.885], [5.348, 6.955, 22.362], [4.808, 7.961, 16.464], [5.28, 5.611, 18.722], [6.577, 2.417, 11.958], [3.375, 1.236, 14.681], [1.677, 3.725, 13.164], [6.534, 5.381, 15.82], [4.886, 6.783, 14.133], [6.066, 7.123, 15.488], [1.452, 9.126, 16.503], [3.033, 0.938, 12.794], [4.446, 9.063, 11.597], [5.205, 1.122, 14.393], [8.825, 5.639, 18.72], [9.962, 9.63, 14.576]]}, "run_times": ["melt and quench of 2 cells with the learned potential PET-MAD, 64 runs (156 atoms): 2,168 to 6,032 s each on 4 vCPUs (AMD EPYC, Intel Xeon).", "r²SCAN relaxation, 128 runs (156 atoms): 76 to 901 s each on 16 vCPUs (AMD EPYC, Intel Xeon).", "HSE06 single point, 4 runs (156 atoms): 387 to 695 s each on 16 vCPUs (AMD EPYC)."]}